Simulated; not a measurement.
{"formula": "Mo3Al2C", "space_group": "P4_132", "property": "optical response and colour of a metal", "method": {"name": "r²SCAN", "program": "dft", "known_error": "In our tests on 21 metals, its reflectance near 633 nm missed the measured one by 4 percentage points in the median, but by 19 to 28 in copper, TiN and AuAl₂, and in an earlier test by 38 in VN."}, "notes": ["The spectrum is that of independent particles, without local fields or spin–orbit coupling. The free electrons' damping isn't calculated, but taken as 0.1 eV. The transitions between bands are smeared by 0.1 eV, and their lifetimes, which would smooth peaks and dips, are left out.", "A reflectance is a flat surface's at normal incidence, and the colour is that of its mirror reflection in daylight. They and ε are means over polarisations. The film is free-standing and has that mean ε, and the sunlight is AM1.5G. The sphere is far smaller than the wavelength, and a value for a range is a mean over photon energy.", "The lowest plasmon is taken as the first energy at which ε₁ rises through zero with an ε₂ under 2, or under 5 if that zero is sharp. The strongest peak of energy loss can lie far higher. Over 8 eV ε₁ often grazes zero, so the plasmon can be many eV wide, and another zero could have counted. Its energy hasn't been tested against measurement."], "values": {"unscreened_plasma_energy_of_free_electrons_eV": 2.19, "lowest_plasmon_eV": 20.62, "interband_onset_eV": null, "reflectance_percent": {"450 nm": 48, "550 nm": 50, "633 nm": 58, "650 nm": 59}, "permittivity_at_633_nm": {"ε1": -4.1, "ε2": 21}, "interband_ε2": {"0.5 eV": 111, "0.75 eV": 72, "1 eV": 48, "1.25 eV": 41, "1.5 eV": 28, "2 eV": 20, "3 eV": 17, "5 eV": 11}, "plasmonic_quality_−ε1/ε2_at_633_nm": 0.2, "colour_CIELAB": {"L*": 77, "a*": 4, "b*": 4, "C*": 6}, "sunlight_absorbed_by_an_opaque_piece_percent": 40, "daylight_through_a_10_nm_film_percent": 25, "absorption_of_a_small_sphere_in_water_um2_per_um3": {"400 to 700 nm": 14, "700 to 1350 nm": 4.5}, "mean_interband_ε2_from_800_to_2500_nm": 55}, "structure": {"cell": {"a": 6.853}, "sites": [["Mo", "12d", 0.125, 0.2015, 0.4515], ["Al", "8c", 0.0668, 0.0668, 0.0668], ["C", "4a", 0.375, 0.375, 0.375]], "relaxed_in": "r²SCAN", "starting_structure": "a calculated one from the Materials Project"}, "ground_state": {"method": "r²SCAN", "program": "dft", "energy_above_hull_meV_per_atom": 61, "magnetic_order": "none"}, "notes_on_the_results": {"notes": ["The DFT code found the electrons' ground state again for the spectrum, with its own PAW datasets, at the structure that an earlier build had relaxed. The spectrum's ε₁ includes, at each photon energy, the part from the empty bands above those that are summed, and from the atoms' cores where their datasets allow that.", "The mean ε₁ first rises through zero at 2.21 eV, but with an ε₂ of 17 that is too damped to count as a plasmon. The lowest zero that is sharp, or has little loss, is the plasmon at 20.62 eV.", "The mean ε₂ of the transitions between bands is already over 1 at 0.3 eV, the lowest energy that is looked at, so no onset is given. A clear window, in which it stays under 1 just above the plasmon, is looked for only where the plasmon lies under 5 eV.", "The absorption of a small sphere of it in water has no strong, clear peak between 0.5 and 5 eV, but rises to 44 μm² per μm³ by 5 eV. The sphere's plasmon needs ε₁ near −3.5 and a small ε₂."]}, "run_times": {"this_property": ["r²SCAN single point with independent-particle optics (24 atoms, 256 k-points, 162 empty bands, k·p interpolation between the k-points): 31 s on 16 vCPUs (Intel Xeon)."]}}